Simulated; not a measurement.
{"formula": "Ba2PdAu", "space_group": "P4/mmm", "property": "optical response and colour of a metal", "method": {"name": "r²SCAN", "program": "dft", "known_error": "In our tests on 21 metals, its reflectance near 633 nm missed the measured one by 4 percentage points in the median, but by 19 to 28 in copper, TiN and AuAl₂, and in an earlier test by 38 in VN."}, "notes": ["The spectrum is that of independent particles, without local fields or spin–orbit coupling. The free electrons' damping isn't calculated, but taken as 0.1 eV. The transitions between bands are smeared by 0.1 eV, and their lifetimes, which would smooth peaks and dips, are left out.", "A reflectance is a flat surface's at normal incidence, and the colour is that of its mirror reflection in daylight. They and ε are means over polarisations. The film is free-standing and has that mean ε, and the sunlight is AM1.5G. The sphere is far smaller than the wavelength, and a value for a range is a mean over photon energy.", "r²SCAN puts the filled d bands of Au too high, so any transitions from them begin too low, in a true metal by some tenths of an eV.", "The lowest plasmon is taken as the first energy at which ε₁ rises through zero with an ε₂ under 2, or under 5 if that zero is sharp. The strongest peak of energy loss can lie far higher."], "caution": "The crystal's structure or ground state is in some doubt; see the notes after the results.", "structure": {"cell": {"a": 5.532, "c": 3.954}, "sites": [["Ba", "2e", 0, 0.5, 0.5], ["Pd", "1a", 0, 0, 0], ["Au", "1c", 0.5, 0.5, 0]], "relaxed_in": "r²SCAN", "starting_structure": "a calculated one from the Alexandria database"}, "values": {"unscreened_plasma_energy_of_free_electrons_eV": 4.31, "polarisation_of_plasmon_and_onset": "none, as they are those of the mean ε", "lowest_plasmon_eV": 1.15, "interband_onset_eV": null, "width_of_clear_window_above_plasmon_eV": 0.0, "reflectance_percent": {"450 nm": 53, "550 nm": 44, "633 nm": 44, "650 nm": 45}, "permittivity_at_633_nm": {"ε1": 4.0, "ε2": 14}, "interband_ε2": {"0.5 eV": 8.1, "0.75 eV": 8.0, "1 eV": 1.1, "1.25 eV": 3.1, "1.5 eV": 8.0, "2 eV": 14, "3 eV": 8.1, "5 eV": 6.3}, "colour_CIELAB": {"L*": 73, "a*": 2, "b*": -7, "C*": 7}, "sunlight_absorbed_by_an_opaque_piece_percent": 52, "daylight_through_a_10_nm_film_percent": 31, "width_of_hyperbolic_range_eV": 0.0, "absorption_of_a_small_sphere_in_water_um2_per_um3": {"400 to 700 nm": 20, "700 to 1350 nm": 11}, "mean_interband_ε2_from_800_to_2500_nm": 5.2}, "ground_state": {"method": "r²SCAN", "program": "dft", "energy_above_hull_meV_per_atom": 42, "magnetic_order": "none"}, "notes_on_the_results": {"notes": ["The free electrons' plasma energy is 4.31 eV (4.3 across c and 4.4 along c). With the transitions between bands, the lowest plasmon lies at 1.15 eV, where the mean ε₁ rises through zero and ε₂, with the free electrons' part, is 3.3. With such a loss a zero counts only if its width is under a fifth of its energy, and this one's width is 0.17 eV, which depends on the assumed damping. By axis, the lowest plasmons are: 1.15 eV across c and none under 8 eV (a zero at 1.13 eV is too damped) along c.", "Up to 8 eV, the mean ε₂ of the transitions between bands has local peaks of 14 at 2.5 eV and 6.7 at 4.9 eV. It is already over 1 at 0.3 eV, the lowest energy that is looked at, so no onset is given. It is over 1 at the plasmon, so no clear window, in which it would stay under 1, opens there.", "Between 0.5 and 5 eV, a small sphere of it in water absorbs with its most prominent peak at 1.07 eV, where its cross-section for each volume is 43 μm² per μm³ and ε is −3.6 + 2.2i for the polarisation that absorbs most. By 5 eV that cross-section has risen further, to 70. The sphere's plasmon needs ε₁ near −3.5 and a small ε₂.", "From 3.31 eV to 3.70 eV, ε₁ is negative for one polarisation and positive for another, and that is the widest of several such stretches. But to count as hyperbolic it has to be larger in size than ε₂ in both, and no such range is 0.05 eV wide. Within that stretch it comes nearest at 3.51 eV, where ε is −1.2 + 5.0i across c and 1.2 + 5.4i along c.", "The remaining notes are on the crystal's structure and ground state.", "The crystal lies 42 meV per atom above another structure of this formula, one from OQMD in space group P2_1/m."]}, "run_times": {"this_property": ["r²SCAN single point with independent-particle optics (4 atoms, 504 k-points, 252-point k-mesh for the optics, 80 bands, k·p interpolation between the k-points): 59 s on 4 vCPUs (Intel Xeon)."]}}